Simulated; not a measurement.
{"formula": "SrCaSi", "space_group": "Pnma", "property": "point defect", "of": {"defect": "Eu on Ca's site"}, "method": {"name": "r²SCAN supercell at one k-point, searched from several starting structures in PBEsol, corrected for its size, and set against HSE06's band edges", "program": "VASP 6.6.1, with our DFT code for the band edges and the permittivity, and pydefect 0.10.1 for the correction", "known_error": "Levels of a 4f shell weren't checked against measurement, but in r²SCAN Eu's lay 1.1 and 2.9 eV nearer the valence band, in two crystals, than an empirical model of spectra puts them; formation energies were 0.5 eV off for Schottky and Frenkel pairs, nearly all in halides, and a like calculation of neutral oxygen vacancies was 0.8 eV off."}, "notes": ["Charges from +1 to −1 were calculated, in a supercell of 48 atoms whose images lie 12.2 Å apart. There, at one mean-value k-point, away from Γ, VASP relaxed ten defect structures with PBEsol, and then, with r²SCAN, the best at each charge that the defect held. A relaxation stops, often at its first step in the second functional, once it is predicted to gain under 4 meV more in the first or 8 meV in the second, and that gain is counted. One that runs out of steps may have up to 50 meV left. The size correction (after Kumagai and Oba) uses a static permittivity of 23 to 26 by axis.", "Where Eu has a partly filled d or f shell, its levels are less sure, since r²SCAN misplaces such a shell. Spin–orbit coupling is left out, though it is strong in the f shell of Eu.", "Each charge's spin was set by Hund's rule. Only the nearest neighbours are listed, so longer bonds may be left out."], "caution": "Some of these results are doubtful; see the notes after them.", "structure": {"cell": {"a": 8.098, "b": 4.933, "c": 9.097}, "sites": [["Sr", "4c", 0.0222, 0.25, 0.1794], ["Ca", "4c", 0.1475, 0.25, 0.5744], ["Si", "4c", 0.2681, 0.25, 0.895]], "relaxed_in": "r²SCAN", "starting_structure": "a measured one from the Crystallography Open Database"}, "values": {"host_band_gap_eV": 0.86, "stable_charges": [1, 0], "transition_levels": [{"charges": "+1/0", "above_valence_band_eV": 0.2, "below_conduction_band_eV": 0.66}], "formation_energy_with_fermi_level_at_valence_band_top_eV": {"+1": -0.24, "0": -0.04}, "formation_energy_with_fermi_level_in_mid_gap_eV": -0.04, "growth_for_these_energies": {"favours_the_defect": "most", "chemical_potentials_from_elements_at_0_K_eV": {"Eu": -0.07, "Ca": -0.2}, "in_equilibrium_with": ["solid SrEuSi (structure by analogy)"]}, "unpaired_electrons": {"+1": 6, "0": 7}, "capture_of_a_carrier": {"charge_before": 1, "captures": "electron", "zero_phonon_line_eV": 0.66, "relaxation_energy_eV": 0.08, "mean_phonon_energy_meV": null, "huang_rhys_factor": null, "classical_barrier_to_nonradiative_capture_eV": null, "emission_peak_if_radiative_eV": 0.57, "emission_width_at_300_K_eV": 0.15}}, "ground_state": {"method": "r²SCAN", "program": "our DFT code", "energy_above_hull_meV_per_atom": 0, "magnetic_order": "none"}, "notes_on_the_results": {"notes": ["Aligned by the mean electrostatic potential, HSE06's valence-band top lies 0.15 eV below r²SCAN's, and its conduction-band bottom 0.01 eV above r²SCAN's, whose gap is 0.69 eV with the supercell's settings. Unless it is said below, a deep level stays put while those edges move, so its depth changes by that edge's shift.", "At a charge of +1, with six unpaired electrons and 95% of the atoms' spin on one Eu, it has 4 Si at 3.03 to 3.07 Å, 2 Sr at 3.62 Å and 2 Ca at 3.73 Å, where Ca had 4 Si at 3.04 to 3.09 Å, 2 Sr at 3.60 Å and 2 Ca at 3.69 Å. At a charge of 0, with seven unpaired electrons and 99% of the atoms' spin on one Eu, it has 4 Si at 3.05 to 3.08 Å, 2 Sr at 3.61 Å and 2 Ca at 3.71 Å, where Ca had 4 Si at 3.04 to 3.09 Å, 2 Sr at 3.60 Å and 2 Ca at 3.69 Å.", "At a charge of +1 the defect can capture an electron from the conduction-band bottom, which frees 0.66 eV. The atoms then move, by 0.6 amu^½ Å in mass-weighted distance, and give 0.08 eV to phonons, so the emission peaks at 0.57 eV. Of that relaxation, 0.06 eV is the correction for the cell's size, mostly for the ions' polarisation beyond it. The motion and its forces are only those within the cell. They relax too little within the cell for the phonons' energy to be told from noise, but by a classical estimate the band is 0.15 eV wide at half its height at 300 K. As it came, that energy is 26 meV, for a Huang–Rhys factor of 3.1, which is only for information. The two states' parabolas cross 1.0 eV up, which is the classical barrier to capture without light. Any error in HSE06's gap passes into these energies. This isn't the light of a transition within Eu's own d or f shells, which wasn't calculated. With so little relaxation the barrier can't be told from noise either. In our tests in GaN, this method's emission peaks were 0.15 to 0.9 eV too low.", "With the Fermi level less than 0.24 eV above the valence-band top its energy is below zero, so it would form until it had pushed the Fermi level back. When neutral it costs about nothing, so it mixes freely with the host.", "The remaining notes are on the crystal's structure and ground state.", "At its size, the gap in r²SCAN is typically 20 to 40% too narrow, by our tests, and can be under half the real one."]}, "run_times": {"this_property": ["Our DFT code, r²SCAN single point (12 atoms, 45 k-points): 8 s on 4 vCPUs (AMD EPYC).", "Our DFT code, HSE06 single point with band energies (12 atoms, 54 k-points, bands at 3 k-points): 2.5 min on 16 vCPUs (AMD EPYC).", "Our DFT code, r²SCAN single point with band energies (12 atoms, 54 k-points, bands at 4 k-points): 9 s on 4 vCPUs (AMD EPYC).", "Our DFT code, r²SCAN DFPT Γ-point phonons, permittivity and Born charges with their ground state (12 atoms, 108 k-points, 500-point k-mesh for the density and further k-points of its own for the field's response): 2.3 min on 16 vCPUs (AMD EPYC).", "pydefect, finite-size charge corrections, 10 runs: 2 to 3 s each on 4 vCPUs (AMD EPYC), summing to 21 s.", "Its runs, timed or not, include those on the perfect crystal, and any on an element, but not those behind its hull of competing phases."]}}